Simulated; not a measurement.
{"formula": "YBiO4", "space_group": "P2_1/c", "property": "large polarons", "method": {"name": "r²SCAN, by Fröhlich's model and Feynman's solution of it, from the band masses, the Born charges and the vibrations at Γ", "program": "dft", "known_error": "In our tests on six simple semiconductors and halides, the electrons' coupling lay within 20% of the value that follows from measurements in five (listed by Devreese, arXiv:cond-mat/0004497) and was half of it in CuCl (whose measured phonon we took from memory), and holes, edges of d or f bands and compounds of Pb, Bi or Po weren't tested."}, "notes": ["Spin–orbit coupling is left out. Where an edge is made of the levels of Bi, other than s levels, it can change that carrier's mass severalfold, and the other values change with the mass.", "Masses are in electron masses, at the polar phonons' energy from each band edge, and α is the Fröhlich coupling. The model leaves out short-range forces, which can trap a carrier whatever its α.", "Here k is in the reciprocal vectors of the cell that is given.", "The remaining notes are on the crystal's structure and ground state.", "The gap in r²SCAN is typically 20 to 30% too narrow, by our tests."], "caution": "Some of these results are doubtful; see the notes after them.", "values": {"electron_frohlich_coupling": 1.45, "electron_polaron_binding_meV": 80, "electron_polaron_mass_m_e": 0.61, "hole_frohlich_coupling": 5.03, "hole_polaron_binding_meV": 296, "hole_polaron_mass_m_e": null, "mean_longitudinal_polar_phonon_meV": 54}, "structure": {"cell": {"a": 7.716, "b": 5.446, "c": 7.712, "beta": 96.36}, "sites": [["Y", "4e", 0.1343, 0.2315, 0.3858], ["Bi", "4e", 0.3389, 0.7275, 0.1795], ["O", "4e", 0.1085, 0.5074, 0.1663], ["O", "4e", 0.1623, 0.0037, 0.112], ["O", "4e", 0.3296, 0.5941, 0.9249], ["O", "4e", 0.419, 0.0986, 0.8215]], "relaxed_in": "r²SCAN", "starting_structure": "a calculated one from the Alexandria database"}, "ground_state": {"method": "r²SCAN", "program": "dft", "energy_above_hull_meV_per_atom": 0, "magnetic_order": "none"}, "notes_on_the_results": {"notes": ["ε∞ is 5.37 and ε₀ is 18.9, and 1/ε∞ − 1/ε₀, as a mean over directions, is 0.133. The longitudinal polar modes that screen most lie between 21 and 81 meV. One mean stands for them only roughly.", "Electrons, at Γ: the conductivity mass is 0.46, and α uses ⟨√m⟩² = 0.44. Summed over the polar modes, α is 1.45, and with a mean phonon of 54 meV the length √(ħ/2mω) is 12.6 Å. The polaron is bound by 79.9 meV, and its mass is 0.61.", "Holes, at a point near k = (0.33, 0, 0.25): the conductivity mass is 5.2, and α uses ⟨√m⟩² = 5.5. Summed over the polar modes, α is 5.03, and with a mean phonon of 55 meV the length √(ħ/2mω) is 3.6 Å. The polaron is bound by 296 meV, and its mass is 28. With the band's anisotropy, the coupling adds to the polaron's mass, to first order, as α = 6.34 would in a round band. By direction and band, the masses run from about 2.7 to 14 or more, so one mass stands for them only roughly. The polaron's mass counts as no value, since at so strong a coupling it rises steeply with any error in α, and the carrier may trap itself. At Γ the valence bands are within 0.05 eV of this edge, which a parabola with that conductivity mass wouldn't be, so the holes' values are rough.", "Each band within 0.12 eV of an edge is calculated out to 0.4 Å⁻¹ from it, and interpolated smoothly between the calculated directions. The conductivity mass is from the carriers' mean squared speed in those bands, by Boltzmann's weights. Their kT is set to two fifths of the phonons' energy, so that a parabolic band's current would be carried at that energy.", "For the coupling and the range of masses, a band is taken as a parabola in each direction, which understates α and the polaron's mass where it flattens further out. Where it doesn't reach the phonons' energy, the parabola is fitted where it comes nearest to that, and is rough. In the coupling, a split-off band counts by its Boltzmann factor at 300 K, or is left out if it's over 0.04 eV away and flat in some direction. A polaron's mass is the conductivity mass times the factor that Feynman's whole solution gives for the ellipsoid that best fits its band.", "With so narrow a calculated gap, ε∞ and a light band's mass can be far off, and the polarons' values with them."]}, "run_times": {"this_property": ["r²SCAN DFPT Γ-point phonons, permittivity and Born charges with their ground state (24 atoms, 72 k-points, further k-points of its own for the field's response): 6.9 min on 16 vCPUs (Intel Xeon).", "r²SCAN single point with band energies, 2 runs (24 atoms, 32 k-points): 20 s (bands at 105 k-points) and 26 s (bands at 196 k-points) on 16 vCPUs (Intel Xeon).", "Together these used 2.0 vCPU-hours."]}}